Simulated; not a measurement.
{"formula": "Ac3AuO6", "space_group": "P2/m", "property": "Mössbauer parameters", "of": {"nucleus": "197Au"}, "method": {"name": "r²SCAN", "program": "dft", "known_error": "Those of linear gold(I) were 11 to 38% too small, and those of square-planar gold(III) up to 1.9 mm/s off, most of all where the measured one is near zero."}, "notes": ["Spin–orbit coupling is left out, which can move the gradients at and beside Au. In our tests it moved some heavy elements' by next to nothing, and Bi's in Bi₂Se₃ by over half.", "The remaining notes are on the crystal's structure and ground state.", "In our tests on compounds of Rh, Ir, Pd, Pt or Au with oxygen or a halogen, the gap in r²SCAN was typically 30 to 50% narrower than HSE06's, which may itself be too wide."], "structure": {"cell": {"a": 4.155, "b": 5.884, "c": 7.173, "beta": 104.05}, "sites": [["Au", "1a", 0, 0, 0], ["Ac", "1c", 0, 0, 0.5], ["Ac", "2n", 0.3874, 0.5, 0.2218], ["O", "2l", 0.5, 0.2546, 0.5], ["O", "4o", 0.1337, 0.2459, 0.8375]], "relaxed_in": "r²SCAN", "starting_structure": "a guess, made by putting other elements into another crystal's structure, and relaxing or resizing it with learned potentials"}, "values": {"sites": {"Au": {"isomer_shift_mm_per_s": null, "quadrupole_splitting_mm_per_s": 1.89, "Vzz_1e21_V_per_m2": 17.8, "asymmetry": 0.15, "Vzz_axis": "at 87° to its shortest bond (to O)"}}}, "ground_state": {"method": "r²SCAN", "program": "dft", "energy_above_hull_meV_per_atom": 0, "magnetic_order": "none"}, "notes_on_the_results": {"notes": ["The parameters are for atoms at rest. Velocities are for the γ ray of 77.3 keV. The splitting has the sign of eQVzz, for the ground level's tabulated quadrupole moment Q of +547 mb (Stone, IAEA, INDC(NDS)-0833, 2021).", "At Au the isomer shift comes out as +1.60 mm/s.", "By Löwdin's projections in the DFT code, Au's d orbitals hold 9.01 electrons, and dxy + dx²−y² − (dxz + dyz)/2 − dz² is −0.63, with z along the axis of Vzz. These counts move charge from anions to cations, so they compare only between sites with like neighbours, and to about 0.03 electron. A positive imbalance makes Vzz more positive, but uneven p orbitals, which aren't counted, often outweigh it.", "The isomer shift is against a source in Pt, from the density at the nucleus by a straight line that is fitted to the measured shifts of 12 sites. It misses those by nearly a fifth of their range, so the shift isn't given as a value.", "The remaining notes are on the crystal's structure and ground state.", "The crystal's relaxation began in space group P-1 with 10 atoms in the primitive cell, and ended within 0.03 Å of the higher symmetry of space group P2/m."]}, "run_times": {"this_property": ["r²SCAN single point with electric field gradients (10 atoms, 216 k-points): 43 s on 4 vCPUs (Intel Xeon).", "r²SCAN single point (10 atoms, 216 k-points): 27 s on 16 vCPUs (Intel Xeon).", "Together these used 10 vCPU-minutes."]}}